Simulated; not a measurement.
{"formula": "Bi3Zn2Ta3O14", "space_group": "R-3m", "property": "band gap", "method": {"name": "HSE06, without phonons or spin–orbit coupling, but for the values that name the coupling", "program": "dft", "known_error": "In our tests on 25 oxides of early transition metals to which it gave 2 to 4 eV, HSE06 missed the measured gap, mostly an edge of absorption, by 0.4 eV on average, and was usually too wide."}, "notes": ["The change that spin–orbit coupling makes to the gap is from HSE06 made self-consistent with it.", "Coordinates of k are in the reciprocal axes of the conventional cell."], "values": {"band_gap_eV": 3.65, "gap_type": "direct", "valence_top_at": "zone-boundary point k = (0, 0, 1.5)", "conduction_bottom_at": "zone-boundary point k = (0, 0, 1.5)", "least_direct_gap_eV": 3.65, "band_gap_with_spin_orbit_eV": 3.0, "least_direct_gap_with_spin_orbit_eV": 3.0}, "structure": {"cell": {"a": 7.488, "c": 17.458}, "sites": [["Bi", "9d", 0.5, 0, 0.5], ["Zn", "3a", 0, 0, 0], ["Zn", "3b", 0, 0, 0.5], ["Ta", "9e", 0.5, 0, 0], ["O", "6c", 0, 0, 0.1066], ["O", "18h", 0.1275, 0.8725, 0.6837], ["O", "18h", 0.1476, 0.8524, 0.4451]], "relaxed_in": "r²SCAN", "starting_structure": "a calculated one from the Materials Project"}, "ground_state": {"method": "r²SCAN", "program": "dft", "energy_above_hull_meV_per_atom": 64, "band_gap_eV": 2.9, "band_gap_with_spin_orbit_eV": 2.28, "magnetic_order": "none"}, "run_times": {"this_property": ["HSE06 single point with band energies, 2 runs (22 atoms): 13 s (16 k-points, bands at 1 k-point) and 34 s (50 k-points, bands at 2 k-points) on 16 vCPUs (AMD EPYC).", "HSE06+SOC single point with band energies (22 atoms, 16 k-points, bands at 1 k-point): 70 s on 32 vCPUs (AMD EPYC).", "Together these used 50 vCPU-minutes."]}}